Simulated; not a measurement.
{"material": "amorphous W₅₉Mo₃₁B₁₀", "nominal_atomic_percent": {"B": 10.0, "Mo": 31.0, "W": 59.0}, "how_its_cells_were_made": "The learned potential PET-MAD-S 1.6 cooled 6 melts of about 100 atoms (starting temperature 4500 K) at 120 K/ps, with its pressure corrected to DFT's, to 45% of their starting temperature, and then to 300 K in a few ps. VASP, in r²SCAN at one k-point, without spin, then relaxed each glass's atoms and volume at 0 K. So fast a quench leaves more disorder than a real glass has, and the composition may really crystallise or unmix.", "cells": 6, "density": {"method": "The volume that VASP's r²SCAN gave after the learned potential's quench.", "known_error": "Against 31 measured amorphous metals it was 3% high on average, and its root-mean-square error in a change was 9%.", "g_per_cm3": 15.1}, "resistivity": {"method": "Calculated by the Kubo–Greenwood formula, in r²SCAN without spin, by our plane-wave PAW DFT code, at 500 eV on a shifted 3×3×3 mesh. The formula's delta function is broadened to a half-width of 0.1 eV at 1/e of its height. The cells' conductivities are averaged over the axes and then over the cells. The structure is VASP's relaxed one, with no thermal motion, so the temperature enters only by the Fermi function. Spin–orbit coupling, localisation beyond the cell, and a real sample's impurities, voids and surfaces are left out.", "known_error": "It narrowly missed our bar on 93 measured amorphous metals with under 40% of Mn, Fe and Co. It was about 10% low on average, and the root-mean-square error of the logarithm was 26% (32% among films), against 53% for one constant. By a split made afterwards, the 71 that are based on transition metals give 21% against 28%, with 83% of clearly different pairs in the right order, where our bar is 85%. All ten that measure over 300 µΩ cm came out at 0.4 to 0.7 of that. Only one of the 93 held nitrogen, and none was a boride or phosphide of an early transition metal.", "numerical_tests": "In tests on other cells, a 4×4×4 mesh moved seven resistivities by −2 to +7%. In PBEsol, 200 atoms moved three glasses' by about 1%, and raised a better conductor's by 19%. Our own sum on VASP's matrix elements agreed within 3% in three cells, in r²SCAN and PBEsol.", "cautions": ["Some of these results are doubtful; see the notes after them."], "at_300_k_microohm_cm": 139.0, "its_standard_error_over_the_cells": 2.0, "by_cell_microohm_cm": {"1": 135.0, "2": 142.0, "3": 139.0, "4": 142.0, "5": 136.0, "6": 145.0}, "at_other_broadenings_microohm_cm": {"0.05 eV": 150.0, "0.2 eV": 134.0, "0.4 eV": 129.0}, "notes_on_the_results": {"cautions": ["In cell 6, Bragg reflections are stronger than in most of our glasses, and such partial order can lower the resistivity.", "In cells 2, 3, 4, 5 and 6, the program found no broadening at which the conductivity is level at 300 K.", "Among the checked alloys that were calculated at 100 to 200 µΩ cm, one constant did as well as this method (22%), so a small difference from another such alloy may not be real."]}}, "thermal_conductivity": {"method": "The electrons' part is from the same Kubo–Greenwood sums, in r²SCAN without spin, by our plane-wave PAW DFT code. The vibrations' part is by the harmonic theory of Allen and Feldman, in r²SCAN without spin, by our plane-wave PAW DFT code. That relaxed the atoms of cells 1 and 2 again, and found the force constants by perturbation theory, at 500 eV and Γ with the levels smeared by 0.2 eV. They were interpolated to 4×4×4 wavevectors, and the theory's delta function was given a standard deviation of 0.51 to 0.52 meV. The structure is frozen at every temperature. Anharmonicity and the long free paths of sound waves are left out.", "known_error": "It failed our check on 17 totals from laboratories, with a root-mean-square error of the logarithm of 44%, against 42% for a guess from one resistivity for all. Without one paper's three Fe–Sn films, whose values are indirect, those are 27 and 39%. By a split made afterwards, the seven non-magnetic ones, all bulk glasses of Zr or Pd, give 9 and 15%, but are too few to judge by. The electrons' part has the resistivity's error. In five non-magnetic glasses the vibrations' part was 0.4 to 0.8 of what the measured total leaves after the Wiedemann–Franz law. Only room temperature was compared.", "cautions": ["Some of these results are doubtful; see the notes after them."], "total_at_300_k_w_per_m_k": 5.88, "electrons_part_at_300_k_w_per_m_k": 5.3, "their_lorenz_number_v2_per_k2": 2.46e-08, "vibrations_part_at_300_k_w_per_m_k": 0.58, "total_by_temperature_w_per_m_k": {"100 K": 2.22, "150 K": 3.16, "200 K": 4.06, "250 K": 4.97, "300 K": 5.88, "400 K": 7.73, "500 K": 9.64, "600 K": 11.6}, "notes_on_the_results": {"cautions": ["In cell 1, some interpolated modes away from Γ are imaginary, and are left out."]}}, "thermopower": {"method": "The same Kubo–Greenwood sums, in r²SCAN without spin, by our plane-wave PAW DFT code.", "known_error": "It isn't converged in the mesh or the broadening, and halving or doubling that flipped its sign in about a third of 270 alloys. In three papers' nine glasses, eight of them based on Ca or Ga, its sign was right, and its root-mean-square error was 4 µV/K, against 6 for guessing zero. It didn't follow their changes with composition.", "at_300_k_microvolt_per_k": 1.2, "its_standard_error_over_the_cells": 2.0, "at_other_broadenings_microvolt_per_k": {"0.05 eV": 1.0, "0.2 eV": 0.8}}, "density_of_states": {"method": "Our sums over the same levels, in r²SCAN without spin, by our plane-wave PAW DFT code, each broadened by exp(−x²/s²) with s = 0.15 eV, and counting both spins.", "known_error": "It wasn't checked against measurements. A measured Sommerfeld coefficient is larger than the bare one, by the electrons' coupling to vibrations and spins.", "at_the_fermi_level_per_ev_and_atom": 0.63, "bare_sommerfeld_coefficient_mj_per_k2_and_mole_of_atoms": 1.5, "by_depth_below_the_fermi_level_per_ev_and_atom": {"0.5 eV": 0.76, "1 eV": 0.86, "1.5 eV": 0.94, "2 eV": 1.05, "2.5 eV": 1.14, "3 eV": 1.18, "3.5 eV": 1.04, "4 eV": 0.86, "4.5 eV": 0.76, "5 eV": 0.7, "5.5 eV": 0.54, "6 eV": 0.38, "6.5 eV": 0.23, "7 eV": 0.13, "7.5 eV": 0.1, "8 eV": 0.04}}, "thermodynamics": {"method": "Our harmonic sums over the modes of cells 1 and 2, in r²SCAN without spin, by our plane-wave PAW DFT code, at constant volume and with no part for electrons or spins.", "known_error": "They weren't checked against measurements. They leave out anharmonicity, expansion, the glass transition and the configurational entropy.", "heat_capacity_j_per_g_k": {"100 K": 0.111, "150 K": 0.137, "200 K": 0.151, "250 K": 0.159, "300 K": 0.164, "400 K": 0.17, "500 K": 0.173, "600 K": 0.175}, "vibrational_entropy_at_300_k_j_per_k_and_mole_of_atoms": 33.4, "zero_point_energy_mev_per_atom": 35.1}, "run_times": ["r²SCAN ground state and Kubo–Greenwood sums in our DFT code, 6 runs (100 atoms): 230 to 297 s each on 16 vCPUs (AMD EPYC).", "r²SCAN relaxation, perturbation theory and Allen–Feldman sums in our DFT code, 2 runs (100 atoms): 687 to 718 s each on 16 vCPUs (AMD EPYC)."]}